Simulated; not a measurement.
{"formula": "Li5Br4Cl", "space_group": "P3m1", "property": "effective masses", "method": {"name": "r²SCAN without spin–orbit coupling or phonons, as the bare bands' conductivity masses, averaged over each edge's carriers at 300 K", "program": "The DFT code and BoltzTraP2 26.3.1", "known_error": "We have no test on bands as narrow as its holes', whose masses depend strongly on the functional, and whose real carriers often hop as small polarons, while in our tests the electrons' masses of 12 semiconductors were 8% off HSE06's."}, "notes": ["A carrier's mass is the harmonic mean over directions.", "The distance to the next band is the least at one k-point, among the states within 0.1 eV of the edge.", "A density-of-states mass gives the effective density of states at 300 K, and can lie under the conductivity mass where a band isn't parabolic.", "Spin–orbit coupling splits a degenerate valence top, and can make the holes' density-of-states mass lighter.", "Values are capped at 50 mₑ. A heavier mass is only rough, and the interpolation's noise can make it far too light.", "The remaining notes are on the crystal's structure and ground state.", "The gap of a halide in r²SCAN is typically 25 to 35% too narrow, by our tests."], "values": {"electron_mass_mₑ": 0.63, "electron_masses_by_direction_mₑ": {"in the ab plane": 0.46, "along c": 2.5}, "electron_density_of_states_mass_mₑ": 0.54, "effective_density_of_conduction_states_at_300_K_per_cm3": 9.9e+18, "conduction_bottom_at": "Γ", "distance_to_the_next_conduction_band_eV": 0.17, "hole_mass_mₑ": 3.0, "hole_masses_by_direction_mₑ": {"in the ab plane": 2.0, "along c": "over 50"}, "hole_density_of_states_mass_mₑ": 3.0, "effective_density_of_valence_states_at_300_K_per_cm3": 1.3e+20, "valence_top_at": "Γ", "distance_to_the_next_valence_band_eV": 0.0}, "structure": {"cell": {"a": 4.107, "c": 32.993}, "sites": [["Li", "1a", 0, 0, 0], ["Li", "1a", 0, 0, 0.1928], ["Li", "1a", 0, 0, 0.3854], ["Li", "1a", 0, 0, 0.5902], ["Li", "1a", 0, 0, 0.795], ["Li", "1b", "1/3", "2/3", 0.0901], ["Li", "1b", "1/3", "2/3", 0.2829], ["Li", "1b", "1/3", "2/3", 0.4878], ["Li", "1b", "1/3", "2/3", 0.6926], ["Li", "1b", "1/3", "2/3", 0.8974], ["Br", "1a", 0, 0, 0.1156], ["Br", "1a", 0, 0, 0.3084], ["Br", "1a", 0, 0, 0.5132], ["Br", "1a", 0, 0, 0.718], ["Br", "1a", 0, 0, 0.9228], ["Br", "1b", "1/3", "2/3", 0.4108], ["Br", "1b", "1/3", "2/3", 0.6156], ["Br", "1b", "1/3", "2/3", 0.8204], ["Cl", "1b", "1/3", "2/3", 0.0189], ["Cl", "1b", "1/3", "2/3", 0.2117]], "relaxed_in": "r²SCAN", "starting_structure": "a calculated one from the Alexandria database"}, "ground_state": {"method": "r²SCAN", "program": "dft", "energy_above_hull_meV_per_atom": 5, "magnetic_order": "none"}, "notes_on_the_results": {"notes": ["Holes, whose edge lies at Γ: 2.02 mₑ in the ab plane and over 8600 along c, with a harmonic mean of 3.04. Their density-of-states mass, with all bands and valleys, is 3.02 mₑ. Two bands meet at the edge, to within 5 meV."]}, "run_times": {"this_property": ["r²SCAN single point with band energies, 5 runs (20 atoms, 36 k-points): from 8 s (bands at 33 k-points) to 35 s (bands at 320 k-points) on 16 vCPUs, summing to 86 s.", "r²SCAN single point with band energies (20 atoms, 36 k-points, bands at 1 k-point): 11 s on 4 vCPUs (Intel Xeon).", "BoltzTraP2, band interpolation and Boltzmann transport (20 atoms, 19 bands, 93 irreducible k-points): 4 s on 4 vCPUs (AMD EPYC).", "Together these used 24 vCPU-minutes."]}}